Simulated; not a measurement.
{"material": "amorphous SiO₂/largely crystalline HfO₂ with an oxide layer of 50% Ag and 50% Dy", "family": "dipole layers between amorphous silica and largely crystalline hafnia", "design": {"dopant": "Ag", "codopant": "Dy", "share": 50}, "added_cations_1e14_per_cm2": {"Ag": 3.63, "Dy": 3.63}, "method": "Learned potentials made this structure. NEP89 quenched the two films, and PET-MAD relaxed them, and then, with every mass set to 25 u, melted the middle of the stack at 5000 K, held it at 3200 K for 4.5 ps, cooled it to 1400 K in 9 ps and then to 100 K, and relaxed it. r²SCAN in our DFT code at 500 eV (PAW, Γ point, dipole correction) then relaxed it for up to 12 steps, towards 0.12 eV/Å. Atoms tagged 0 stayed where the potentials put them, and those tagged 2 moved as one body. The undoped stacks' and crystalline oxides' values were calculated beforehand in our DFT code, with the same PAW files. A threshold shift is the vacuum step of a blank, which is the same stack with a layer of HfO₂, less this stack's. The learned potential is poor for open 4f shells, so it melted Y in place of Dy, and only the DFT relaxation tells the two apart. There Dy is trivalent, with its 4f electrons held in the core, so their levels are left out of the gap.", "check_against_measurements": "This method missed its check: for six elements, differences between mean shifts were 0.32 V off, where 0.25 was allowed and predicting no change gives 0.44. That supports a large change's direction, and not its size. The other quantities are unchecked. No measured shift was compared for Ag. Measured with Dy alone, in other stacks: about −0.25 V from a 1 nm cap, of which an unknown share reached the interface (Van Elshocht et al., Journal of Vacuum Science and Technology B 27, 209, 2009).", "limits": "There is no silicon channel, gate metal or fixed charge, and the layer was put at the interface by hand. The potentials have no explicit long-range electrostatics. PET-MAD's energies favour large dipoles more than r²SCAN's do, so it probably exaggerates differences between layers. The slab's free faces can set its gap. The melt's height is fixed by an assumed volume for each oxide, which the added thickness mostly repeats.", "note": "This is one small glass. Its step scatters from glass to glass by 0.6 to 1.2 V, depending on the layer, so only the mean of many is a prediction. A state's shares are as our DFT code divides it among the atoms, and another division would give other shares.", "caution": "Some of these results are doubtful; see the notes after them.", "zero_of_the_shifts": "The blank only adds HfO₂ to HfO₂, which should shift nothing, yet its vacuum step lies 0.26 ± 0.05 V from that of the stack with no layer, for an unknown cause. So the zero of these shifts is unsure by about that much, and those from the blank were mostly more negative than the measured ones.", "threshold_shift_of_all_cells_V": {"mean": -0.834, "standard_error": 0.084, "cells": 120, "mean_from_the_stack_with_no_layer": -0.566}, "r2SCAN": {"vacuum_step_hafnia_less_silica_eV": -0.169, "slab_gap_eV": 2.747, "highest_filled_state_shares": {"O": 0.54, "Si": 0.0, "Hf": 0.01, "Ag": 0.42, "Dy": 0.03}, "lowest_empty_state_shares": {"O": 0.52, "Si": 0.05, "Hf": 0.05, "Ag": 0.29, "Dy": 0.09}, "threshold_shift_V": -1.672, "largest_force_left_eV_per_angstrom": 0.048, "dopants": {"Ag": {"effective_coordination_number": 2.82, "oxygen_bond_angstrom": 2.219, "share_of_its_oxygens_on_Si": 0.33, "share_of_its_oxygens_on_Hf": 0.44}, "Dy": {"effective_coordination_number": 3.92, "oxygen_bond_angstrom": 2.191, "share_of_its_oxygens_on_Si": 0.64, "share_of_its_oxygens_on_Hf": 0.29}}, "Si_O_Si_bridges": 42, "oxygens_on_one_Si": 12, "O_O_bonds": 0}, "structure_from_the_learned_potentials": {"cell_angstrom": [10.5, 10.5, 29.0], "elements": "O Si O Si O O Si Si O Si O Si O O O O Si O O O O Si Si O O O Si O O O O O Si O O O O Si O O O O Si O O Si Si Si O O O Si O O Si O O O O O O Si Si O O O O O Si Si Si Si O Hf O O Hf O O O Hf Hf O O O Hf O Hf O Hf O O Hf O O O O Hf O O O O O Hf Hf O O Hf Hf O O Hf Hf O Hf O O Hf O O O O O O O O Hf O Hf O Hf O O O O O O Hf O O O Hf Hf Hf O O Ag Dy Dy O O Ag Dy Ag Dy O O Ag O O", "tags": "0011100001111100010101111001100101010111011010111111001101100000000000111122222221121211112122221211111121212222222221211112222111221212111121111111111111111111", "positions_angstrom": [[10.264, 2.8, 5.475], [2.263, 7.018, 7.019], [7.008, 4.774, 11.967], [9.02, 4.248, 16.708], [4.312, 8.852, 10.026], [3.798, 2.827, 8.264], [10.419, 5.594, 7.515], [8.931, 3.667, 5.984], [3.517, 6.931, 6.016], [5.339, 10.137, 9.847], [4.544, 1.012, 10.128], [3.878, 2.456, 9.86], [9.353, 4.003, 12.116], [5.949, 3.232, 18.054], [2.628, 7.058, 8.6], [5.298, 7.05, 7.84], [6.586, 6.3, 8.432], [5.916, 0.161, 13.142], [7.691, 7.498, 8.497], [8.759, 6.143, 10.394], [1.378, 5.684, 6.836], [1.667, 1.368, 11.635], [6.872, 2.321, 17.067], [9.246, 2.442, 9.991], [0.693, 0.184, 10.975], [4.754, 1.205, 6.323], [3.985, 2.627, 6.66], [6.686, 10.083, 10.746], [2.758, 0.834, 12.634], [5.816, 10.239, 8.294], [1.142, 0.468, 6.105], [2.171, 8.233, 18.126], [9.658, 3.0, 8.545], [4.716, 5.254, 12.569], [2.437, 2.69, 6.112], [2.072, 5.635, 13.148], [10.167, 6.987, 8.291], [8.521, 5.383, 11.808], [4.845, 3.571, 10.579], [4.188, 2.783, 19.797], [7.506, 3.908, 5.198], [1.734, 8.4, 10.602], [7.251, 0.068, 12.232], [3.308, 9.922, 7.415], [0.374, 2.179, 12.267], [5.055, 7.336, 6.253], [0.657, 9.441, 9.976], [9.057, 7.376, 9.381], [6.04, 5.813, 9.904], [8.174, 1.476, 12.123], [9.681, 8.699, 10.109], [5.56, 4.897, 11.166], [1.452, 8.335, 6.511], [1.031, 9.946, 8.512], [3.112, 7.739, 9.99], [2.38, 2.346, 10.502], [5.306, 8.948, 6.029], [3.404, 6.474, 10.931], [1.439, 9.344, 14.137], [5.923, 6.235, 5.387], [10.247, 4.506, 8.697], [1.723, 9.815, 7.09], [6.281, 4.722, 5.959], [6.855, 5.044, 7.448], [4.933, 3.802, 6.031], [8.547, 2.899, 7.366], [9.44, 5.187, 6.294], [0.447, 2.175, 7.96], [0.943, 2.064, 6.39], [4.836, 10.209, 6.988], [3.405, 6.329, 12.58], [9.39, 2.422, 11.616], [0.62, 5.372, 20.024], [3.818, 9.427, 18.444], [0.603, 6.517, 23.739], [0.598, 8.959, 23.801], [9.353, 2.571, 23.378], [2.349, 6.566, 21.78], [4.099, 6.516, 23.738], [2.35, 1.318, 21.796], [2.349, 7.812, 23.37], [4.19, 4.354, 18.127], [7.671, 8.003, 19.823], [9.349, 9.291, 21.987], [0.47, 2.693, 19.45], [5.852, 2.571, 23.378], [3.951, 8.026, 19.922], [5.98, 1.801, 19.752], [9.433, 0.222, 18.23], [2.314, 6.81, 19.702], [5.847, 6.57, 21.78], [8.147, 4.809, 15.495], [0.602, 5.153, 22.262], [2.35, 4.036, 21.981], [7.601, 8.959, 23.802], [0.6, 3.715, 23.797], [5.971, 6.616, 14.884], [9.35, 7.814, 23.371], [5.769, 8.754, 18.422], [4.141, 5.485, 20.059], [4.166, 9.035, 16.272], [5.483, 6.225, 17.875], [6.636, 0.885, 17.856], [9.236, 6.644, 19.64], [4.1, 10.405, 22.278], [2.387, 5.608, 18.05], [9.353, 6.566, 21.784], [0.905, 4.275, 18.229], [7.601, 10.407, 22.281], [5.852, 4.041, 21.983], [7.602, 1.273, 23.755], [2.351, 2.568, 23.379], [0.6, 10.405, 22.279], [9.354, 4.037, 21.979], [7.604, 5.153, 22.26], [0.604, 1.272, 23.755], [4.098, 8.957, 23.799], [9.274, 1.597, 19.752], [4.102, 1.271, 23.754], [9.379, 5.204, 18.018], [2.515, 3.068, 18.021], [0.1, 4.027, 16.238], [2.224, 0.25, 18.195], [5.851, 9.295, 21.991], [7.604, 3.716, 23.793], [5.851, 1.322, 21.796], [5.85, 7.813, 23.37], [4.171, 0.266, 19.971], [7.773, 9.47, 18.414], [8.328, 9.455, 12.795], [4.1, 5.152, 22.262], [2.349, 9.291, 21.988], [7.524, 5.591, 20.151], [9.351, 1.318, 21.798], [0.598, 0.219, 20.223], [7.598, 6.518, 23.733], [6.471, 2.381, 15.53], [2.44, 1.689, 19.6], [0.141, 6.958, 14.881], [7.334, 8.818, 16.451], [4.1, 3.714, 23.795], [0.531, 9.408, 18.695], [5.653, 7.703, 16.478], [5.846, 6.962, 19.744], [9.172, 6.352, 12.898], [7.565, 0.16, 20.15], [6.95, 7.951, 13.585], [10.292, 8.421, 13.28], [3.516, 9.748, 13.896], [8.446, 2.812, 17.273], [9.453, 8.152, 18.105], [1.738, 7.994, 15.988], [0.224, 5.045, 14.094], [8.736, 7.231, 15.87], [5.886, 4.446, 14.758], [0.548, 7.917, 20.052], [4.373, 4.435, 16.156], [6.696, 0.044, 15.185], [3.803, 7.751, 13.196], [7.701, 2.72, 20.01]]}, "structure_after_r2SCAN": {"cell_angstrom": [10.5, 10.5, 29.0], "elements": "O Si O Si O O Si Si O Si O Si O O O O Si O O O O Si Si O O O Si O O O O O Si O O O O Si O O O O Si O O Si Si Si O O O Si O O Si O O O O O O Si Si O O O O O Si Si Si Si O Hf O O Hf O O O Hf Hf O O O Hf O Hf O Hf O O Hf O O O O Hf O O O O O Hf Hf O O Hf Hf O O Hf Hf O Hf O O Hf O O O O O O O O Hf O Hf O Hf O O O O O O Hf O O O Hf Hf Hf O O Ag Dy Dy O O Ag Dy Ag Dy O O Ag O O", "tags": "0011100001111100010101111001100101010111011010111111001101100000000000111122222221121211112122221211111121212222222221211112222111221212111121111111111111111111", "positions_angstrom": [[10.264, 2.8, 5.475], [2.263, 7.018, 7.019], [6.951, 4.884, 11.982], [8.923, 4.864, 16.688], [4.295, 8.895, 10.014], [3.798, 2.827, 8.264], [10.419, 5.594, 7.515], [8.931, 3.667, 5.984], [3.517, 6.931, 6.016], [5.337, 10.174, 9.848], [4.554, 1.058, 10.125], [3.856, 2.491, 9.869], [9.296, 4.051, 12.1], [5.859, 3.831, 17.951], [2.628, 7.058, 8.6], [5.298, 7.05, 7.84], [6.586, 6.3, 8.432], [5.954, 0.117, 13.121], [7.691, 7.498, 8.497], [8.731, 6.117, 10.341], [1.378, 5.684, 6.836], [1.647, 1.421, 11.61], [6.813, 2.916, 17.006], [9.219, 2.454, 9.979], [0.726, 0.153, 11.001], [4.754, 1.205, 6.323], [3.985, 2.627, 6.66], [6.696, 10.11, 10.718], [2.79, 0.988, 12.592], [5.816, 10.239, 8.294], [1.142, 0.468, 6.105], [2.129, 8.9, 18.04], [9.658, 3.0, 8.545], [4.683, 5.398, 12.601], [2.437, 2.69, 6.112], [1.981, 5.645, 13.018], [10.167, 6.987, 8.291], [8.48, 5.436, 11.792], [4.759, 3.637, 10.629], [4.116, 3.462, 19.735], [7.506, 3.908, 5.198], [1.723, 8.381, 10.593], [7.274, 0.11, 12.197], [3.308, 9.922, 7.415], [0.327, 2.2, 12.209], [5.055, 7.336, 6.253], [0.661, 9.44, 9.97], [9.054, 7.374, 9.377], [6.014, 5.821, 9.888], [8.094, 1.576, 12.102], [9.692, 8.692, 10.105], [5.494, 4.974, 11.186], [1.452, 8.335, 6.511], [1.031, 9.946, 8.512], [3.121, 7.758, 9.978], [2.326, 2.357, 10.425], [5.306, 8.948, 6.029], [3.44, 6.477, 10.882], [1.391, 9.65, 14.081], [5.923, 6.235, 5.387], [10.247, 4.506, 8.697], [1.723, 9.815, 7.09], [6.281, 4.722, 5.959], [6.855, 5.044, 7.448], [4.933, 3.802, 6.031], [8.547, 2.899, 7.366], [9.44, 5.187, 6.294], [0.447, 2.175, 7.96], [0.943, 2.064, 6.39], [4.836, 10.209, 6.988], [3.306, 6.396, 12.536], [9.339, 2.478, 11.608], [0.56, 6.066, 19.941], [3.791, 10.078, 18.336], [0.547, 7.214, 23.657], [0.542, 9.656, 23.719], [9.297, 3.268, 23.296], [2.293, 7.263, 21.699], [4.043, 7.213, 23.656], [2.294, 2.016, 21.715], [2.293, 8.509, 23.288], [4.121, 4.994, 18.061], [7.628, 8.682, 19.76], [9.294, 9.988, 21.906], [0.404, 3.373, 19.401], [5.796, 3.268, 23.296], [3.904, 8.711, 19.824], [5.898, 2.454, 19.679], [9.38, 0.879, 18.158], [2.27, 7.486, 19.623], [5.791, 7.267, 21.698], [8.046, 5.368, 15.463], [0.546, 5.851, 22.18], [2.294, 4.734, 21.899], [7.545, 9.656, 23.721], [0.545, 4.413, 23.715], [5.823, 7.177, 14.816], [9.294, 8.512, 23.289], [5.737, 9.389, 18.316], [4.081, 6.172, 19.982], [4.158, 9.575, 16.15], [5.456, 6.836, 17.809], [6.564, 1.482, 17.777], [9.188, 7.316, 19.575], [4.044, 11.102, 22.197], [2.322, 6.265, 17.973], [9.297, 7.264, 21.702], [0.834, 4.931, 18.176], [7.546, 11.104, 22.199], [5.796, 4.738, 21.902], [7.546, 1.971, 23.674], [2.295, 3.266, 23.297], [0.544, 11.103, 22.197], [9.298, 4.734, 21.897], [7.548, 5.85, 22.178], [0.548, 1.969, 23.673], [4.042, 9.654, 23.717], [9.193, 2.278, 19.666], [4.046, 1.968, 23.672], [9.316, 5.869, 17.939], [2.438, 3.726, 17.957], [-0.003, 4.552, 16.23], [2.186, 0.911, 18.118], [5.796, 9.992, 21.909], [7.548, 4.413, 23.711], [5.795, 2.02, 21.715], [5.794, 8.51, 23.288], [4.133, 0.936, 19.864], [7.73, 10.12, 18.339], [8.47, 9.593, 12.671], [4.044, 5.85, 22.18], [2.293, 9.989, 21.906], [7.476, 6.272, 20.062], [9.295, 2.015, 21.716], [0.558, 0.914, 20.136], [7.543, 7.216, 23.652], [6.454, 2.94, 15.455], [2.375, 2.35, 19.521], [0.177, 7.216, 14.712], [7.38, 9.355, 16.369], [4.044, 4.411, 23.713], [0.498, 10.091, 18.632], [5.674, 8.287, 16.408], [5.805, 7.626, 19.664], [9.15, 6.454, 12.816], [7.514, 0.834, 20.066], [7.231, 8.085, 13.598], [10.456, 8.609, 13.046], [3.496, 9.877, 13.86], [8.369, 3.425, 17.272], [9.427, 8.804, 18.057], [1.636, 8.3, 15.994], [0.146, 5.254, 14.065], [9.093, 8.104, 15.801], [5.833, 5.001, 14.732], [0.523, 8.618, 19.992], [4.287, 5.024, 16.097], [6.684, 0.682, 15.129], [3.533, 7.864, 13.099], [7.614, 3.385, 19.93]]}, "notes_on_the_results": {"known_limit": "Where our DFT code holds a lanthanide's 4f shell in the core, it uses pslibrary's PAW files with an added f projector. That projector was set by agreement with VASP, so a repeat in VASP isn't wholly independent. "}, "run_times": ["melt and quench of 2 cells with the learned potential PET-MAD, 64 runs (160 atoms): 2,062 to 4,887 s each on 4 vCPUs (AMD EPYC, Intel Xeon).", "r²SCAN relaxation in our DFT code, 120 runs (160 atoms): 135 to 909 s each on 16 vCPUs (AMD EPYC, Intel Xeon).", "HSE06 single point in our DFT code, 3 runs (160 atoms): 547 to 818 s each on 16 vCPUs (AMD EPYC)."]}